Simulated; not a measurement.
{"what": "The passage of one Pd atom through graphene with a divacancy rebuilt as three pentagons and three heptagons.", "series": ["Metals through graphene with a divacancy rebuilt as three pentagons and three heptagons (the metal changes)", "Pd through openings in graphene (the opening changes)"], "method": "Plane-wave PAW DFT in our DFT code, with a smooth cutoff about 390 eV, Gaussian smearing of 0.05 eV, a dipole correction and a search for lower electronic states at each minimum and top. Structures, and every value that names no other method, are from r²SCAN+rVV10 on a shifted 2×2 k-mesh, at its own lattice constant. The values of HSE06+rVV10, rev-vdW-DF2, RPBE are single points at those structures, and not their own minima or saddles. HSE06's rVV10 has our DFT code's own fitted damping. RPBE has no dispersion. Each value under energies includes the change that r²SCAN+rVV10 gave on a shifted 4×4 k-mesh. The periodic cell is neutral, with one guest, and the sheet free-standing, with no substrate, metal film or field. Energies are static, with no zero-point or thermal terms, and with collinear spin and no spin–orbit coupling.", "search": "The learned potential PET-MAD-S 1.6 proposed the structures: it dropped the atom on up to ten spots of each face (or of one, where they're alike) and put it at 16 random places in the sheet, all within 2.3 Å of the defect's middle, and relaxed 6 ways through, of which 1 had its minima relaxed in DFT. The minima and tops given here were then relaxed in r²SCAN+rVV10, with every atom free and the cell fixed, the tops by a climbing elastic band. The atom was also dropped into the widest channel in r²SCAN+rVV10 itself. The path is the lowest over all those hops, which may be joined through copies by symmetry. Hops that looked far lower than the highest weren't climbed. No path was tried on which the atom stays behind in place of one of the sheet's, so a lower route may exist. The landings and the path were chosen on the coarser k-mesh. In choosing the deepest minimum, two more within 0.15 eV of the lowest were also compared on the finer one.", "lab_check": "The barriers are unchecked, as we found no measured one for a metal's passage through a known opening. Against related measurements, mostly on supported sheets or bulk crystals, r²SCAN+rVV10 missed two of our marks. Taking a top under the free atom's energy plus 0.3 eV as passable, it gave 4 of 5 reported outcomes (3 of them inferred with DFT's help), but not the only one that was blocked, Au at bilayer silica. For K on graphene it gave a binding 46% (0.46 eV) stronger, and a height just over 7% lower, than those on graphite, against marks of 25% and 7%. It met our marks on 6 bond lengths in graphene's holes (1.2% off on average; 4 are EXAFS fits of N-doped carbon powders) and on adatoms' sites and magnetism (5 of 6 right, but not Co's site).", "known_errors": "The search can miss a lower path or minimum. A second one, with other random starts and twice the effort, moved 5 of 58 random cases' barriers by over 0.1 eV: one down by 0.4 eV (53%), and four up by 8 to 14%. Another learned potential led DFT to a barrier over 0.1 eV lower in 2 of 27 (by 4 to 5%), and to such a deeper minimum in 1 of 28 (by 7% of its binding). Cells about twice as large moved 10 barriers by 0.05 eV on average (1.5% of their mean, but 45% of the smallest), and their binding energies by up to 7%, though the cases that depend most on the k-mesh weren't among them. In 4 cases VASP, on the same structures, differed by up to 0.02 eV in the barrier (at most 8%) and up to 0.13 eV in the binding energy (29% of that one).", "definitions": "A minimum counts if the guest has pulled none of the sheet's atoms from its place and lies within 3.1 Å of the defect's axis, or else only where no other was found. A landing is the lowest such one that an atom dropped from that side relaxed into, which can lie within the sheet, or at which the proposed paths stopped at over 0.5 Å from the middle on that side, if the way from there has the same top. A barrier is the path's top over that landing, so it leaves out the energy to get away again afterwards. The binding energy is the free atom's and the empty sheet's, less that of the deepest minimum that counts, which needn't lie on the path. A height is over the sheet's middle plane, as that lies about the atom. The solid metal is fcc Pd.", "empty_sheet": {"cell": "C70", "unstrained_lattice_constant_A": 2.455, "faces_are_alike": true, "widest_straight_channel_radius_to_the_nuclei_A": 1.59, "buckling_A": 0.01, "cell_moment_muB": {"r²SCAN+rVV10": 0.0, "HSE06+rVV10": 0.0, "rev-vdW-DF2": 0.0, "RPBE": 0.0}, "about_the_moments": "On the finer k-mesh r²SCAN+rVV10 gives the cell 0.72 μB, so these moments, and the splitting of any levels, come partly from the coarser one.", "work_function_of_the_upper_face_eV": 4.74, "about": "This is the lowest form that was found from starts near the plain cut. One whose atoms have hopped to other sites could be lower."}, "free_atom_moment_muB": {"r²SCAN+rVV10": 0.0, "HSE06+rVV10": 0.0, "rev-vdW-DF2": 0.0, "RPBE": 0.0}, "energies": {"barrier_from_above_eV": {"r²SCAN+rVV10": 4.78, "HSE06+rVV10": 5.17, "rev-vdW-DF2": 4.77, "RPBE": 5.15}, "binding_energy_eV": {"r²SCAN+rVV10": 2.26, "HSE06+rVV10": 1.94, "rev-vdW-DF2": 1.99, "RPBE": 1.32}, "top_over_the_free_atom_eV": {"r²SCAN+rVV10": 2.52, "HSE06+rVV10": 3.23, "rev-vdW-DF2": 2.79, "RPBE": 3.82}, "deepest_minimum_over_the_solid_metal_eV": {"r²SCAN+rVV10": 2.17}, "top_over_the_solid_metal_eV": {"r²SCAN+rVV10": 6.95}, "deepest_minimum_over_an_adatom_on_the_perfect_sheet_eV": {"r²SCAN+rVV10": -0.75, "HSE06+rVV10": -0.75, "rev-vdW-DF2": -0.68, "RPBE": -0.67}, "top_over_an_adatom_on_the_perfect_sheet_eV": {"r²SCAN+rVV10": 4.03, "HSE06+rVV10": 4.42, "rev-vdW-DF2": 4.09, "RPBE": 4.47}}, "agreement": {"barrier_from_above": "The 4 functionals span 0.40 eV (8% of r²SCAN+rVV10's value), and agree on the sign.", "binding_energy": "The 4 functionals span 0.94 eV (42% of r²SCAN+rVV10's value), and agree on the sign.", "top_over_the_free_atom": "The 4 functionals span 1.30 eV (52% of r²SCAN+rVV10's value), and agree on the sign."}, "rates": {"about": "log₁₀ of the passages a second of an atom at the upper landing, by Arrhenius's law with an assumed, and not calculated, attempt frequency of 10¹³ per second. It leaves out getting away on the far side, and the atom's leaving by easier ways.", "at_100_C": {"r²SCAN+rVV10": -51.6, "HSE06+rVV10": -56.8, "rev-vdW-DF2": -51.4, "RPBE": -56.6, "spread_in_decades": 5.4}, "at_400_C": {"r²SCAN+rVV10": -22.8, "HSE06+rVV10": -25.7, "rev-vdW-DF2": -22.7, "RPBE": -25.6, "spread_in_decades": 3.0}}, "landing_from_above": {"height_A": 1.98, "nearest_neighbours_A": {"C": [2.06, 2.14]}, "guest_hirshfeld_moment_muB": 0.0, "guest_bader_charge_e": 0.26, "largest_move_of_a_sheet_atom_A": 0.06, "cell_moment_muB": {"r²SCAN+rVV10": 0.0, "HSE06+rVV10": 1.0, "rev-vdW-DF2": 0.0, "RPBE": 0.0}, "about_the_moments": "On the finer k-mesh r²SCAN+rVV10 gives the cell 0.51 μB, so these moments, and the splitting of any levels, come partly from the coarser one.", "work_function_of_the_upper_face_eV": 4.29}, "top_of_the_path": {"height_A": 0.08, "nearest_neighbours_A": {"C": [1.94, 1.94, 1.95, 1.95, 2.12]}, "guest_hirshfeld_moment_muB": 0.0, "guest_bader_charge_e": 0.56, "sheet_bonds_opened": ["C–C from 1.52 to 2.79 Å", "C–C from 1.52 to 2.79 Å"], "largest_move_of_a_sheet_atom_A": 1.16, "cell_moment_muB": {"r²SCAN+rVV10": 0.0, "HSE06+rVV10": 0.0, "rev-vdW-DF2": 0.0, "RPBE": 0.0}, "work_function_of_the_upper_face_eV": 4.75, "energy_of_bending_the_sheet_alone_eV": 9.38}, "path": {"about": "From above to below, in r²SCAN+rVV10, without the finer mesh. Energies count from the landing from above, and the images' include the smearing's entropy.", "steps": [{"minimum_eV": 0.0, "height_A": 1.98, "nearest_neighbours_A": {"C": [2.06, 2.14]}}, {"hop": "climbed", "top_eV": 4.73, "images_height_A": [1.98, 1.88, 1.64, 1.0, 0.08, -0.83, -1.52, -1.86, -1.98], "images_eV": [0.0, 0.19, 1.63, 4.16, 4.73, 4.13, 1.91, 0.24, 0.0], "images_cell_moment_muB": [0.0, 0.9, 1.0, 0.0, 0.0, 0.0, 0.9, 0.9, 0.0]}, {"minimum_eV": 0.0, "height_A": -1.98, "nearest_neighbours_A": {"C": [2.06, 2.14]}}], "crosses_this_far_from_the_axis_A": 1.4}, "structures": {"about": "Cartesian positions in Å, from r²SCAN+rVV10, of the guest and of 24 of the sheet's atoms about its way.", "cell": [[14.728, 0.0, 0.0], [-7.364, 12.755, 0.0], [0.0, 0.0, 14.0]], "empty": ["C -1.27 3.60 0.00", "C -0.17 2.70 0.00", "C 2.36 -2.65 0.00", "C 3.62 -3.43 0.00", "C 2.42 -1.20 0.00", "C 2.42 1.20 0.00", "C 3.75 0.69 0.00", "C 1.12 3.37 0.00", "C 2.36 2.65 0.00", "C 3.75 -0.70 0.00", "C -3.47 0.72 0.00", "C -2.48 -2.90 0.00", "C -1.27 -3.59 0.00", "C -3.48 -0.72 0.00", "C -2.25 -1.50 0.00", "C -2.25 1.50 0.00", "C -2.48 2.90 0.00", "C 1.16 -4.84 0.00", "C -0.17 -2.70 0.00", "C 1.12 -3.37 0.00", "C 0.00 0.00 0.00", "C 1.49 0.00 0.00", "C -0.74 1.29 0.00", "C -0.74 -1.29 0.00"], "landing_from_above": ["Pd -0.29 -0.51 2.00", "C -1.28 3.60 0.00", "C -0.18 2.71 0.00", "C 2.36 -2.65 -0.01", "C 3.62 -3.43 -0.01", "C 2.43 -1.20 -0.01", "C 2.43 1.20 0.00", "C 3.76 0.70 0.00", "C 1.12 3.37 0.00", "C 2.36 2.65 0.00", "C 3.76 -0.70 -0.01", "C -3.48 0.72 -0.01", "C -2.48 -2.91 0.01", "C -1.28 -3.60 0.01", "C -3.48 -0.72 0.00", "C -2.27 -1.51 0.02", "C -2.26 1.50 0.00", "C -2.48 2.91 0.00", "C 1.16 -4.85 0.00", "C -0.17 -2.72 0.02", "C 1.12 -3.38 0.00", "C 0.01 0.02 0.02", "C 1.51 0.01 0.00", "C -0.75 1.32 0.00", "C -0.75 -1.30 0.06"], "top_of_the_path": ["Pd 0.69 -1.20 0.26", "C -1.29 3.65 -0.31", "C -0.21 2.82 0.03", "C 2.54 -2.93 -0.55", "C 3.76 -3.60 -0.47", "C 2.52 -1.55 -0.34", "C 2.33 1.30 0.58", "C 3.61 0.61 0.25", "C 1.10 3.44 0.20", "C 2.34 2.75 0.41", "C 3.68 -0.80 -0.07", "C -3.53 0.76 0.20", "C -2.33 -2.83 0.25", "C -1.15 -3.58 -0.08", "C -3.55 -0.66 0.42", "C -2.29 -1.37 0.58", "C -2.34 1.59 0.03", "C -2.51 2.94 -0.31", "C 1.24 -5.05 -0.47", "C 0.08 -2.95 -0.34", "C 1.27 -3.66 -0.55", "C -0.30 0.52 0.99", "C 1.19 0.54 0.95", "C -0.90 1.55 0.28", "C -1.06 -0.76 0.96"]}, "run_times": ["relaxation with r²SCAN+rVV10 in our DFT code (2 atoms): 4 s on 8 vCPUs (AMD EPYC).", "starting structures, relaxed by the learned potential PET-MAD-S 1.6 (70 atoms): 69 s on 4 vCPUs (AMD EPYC).", "r²SCAN+rVV10 relaxations in our DFT code, with searches for lower electronic states, 9 runs (70 to 71 atoms): 52 to 286 s each on 16 vCPUs (AMD EPYC, Intel Xeon).", "a search for resting places and paths, by the learned potential PET-MAD-S 1.6 (71 atoms): 475 s on 8 vCPUs (Intel Xeon).", "r²SCAN+rVV10 climbing elastic band in our DFT code, with a search for lower electronic states at its top, 2 runs (71 atoms): 381 to 1,428 s each on 16 vCPUs (AMD EPYC).", "single points in our DFT code, with searches for lower electronic states, by r²SCAN+rVV10, rev-vdW-DF2, RPBE, 6 runs (1 to 71 atoms): 144 to 691 s each on 16 vCPUs (AMD EPYC, AMD EPYC 9755, Intel Xeon).", "HSE06+rVV10 single point in our DFT code, started from r²SCAN+rVV10's, with searches for lower electronic states, 4 runs (1 to 71 atoms): 21 to 63 s each on one H200.", "single points in our DFT code, with searches for lower electronic states, by r²SCAN+rVV10 (70 atoms): 140 s on 16 vCPUs (AMD EPYC).", "r²SCAN+rVV10 relaxation of the solid metal in our DFT code (1 atoms): 17 s on 8 vCPUs (AMD EPYC)."]}